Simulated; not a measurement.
{"formula": "Cr2N", "space_group": "Pbcn", "property": "plasma frequency and Fermi velocity", "method": {"name": "r²SCAN", "program": "The DFT code and BoltzTraP2 26.3.1", "known_error": "In our tests on 28 metals, its plasma frequencies missed the measured ones by 13% in the median and were mostly too high, most of all in the magnets Fe and FeSn, at 1.7 and 2.6 times the measured."}, "notes": ["BoltzTraP2 interpolated the bands from 686 irreducible k-points. The sums over the Fermi surface are at 300 K, without spin–orbit coupling. The plasma frequency is Drude's, unscreened. All electrons are taken to have one mean free path λ, which isn't calculated. Correlations that make electrons heavier are left out.", "These are the figures of the magnetic order that is given, and can change much with that order.", "The remaining notes are on the crystal's structure and ground state.", "r²SCAN can give a metal moments that are too large, or that the real one lacks, and can choose the wrong order.", "r²SCAN puts the magnetic metals Cr, Fe and Co too low in energy beside many of their compounds, so this crystal's energy above the hull may be too high."], "caution": "Some of these results are doubtful; see the notes after them.", "structure": {"cell": {"a": 4.529, "b": 5.608, "c": 4.928}, "sites": [["Cr", "8d", 0.2396, 0.1234, 0.0763], ["N", "4c", 0, 0.3738, 0.25]], "relaxed_in": "r²SCAN", "starting_structure": "a calculated one from the Alexandria database"}, "values": {"plasma_frequency_eV": 1.17, "rms_fermi_velocity_1e5_m_per_s": 2.07, "resistivity_times_mean_free_path_1e-16_ohm_m2": 76.9, "lowest_plasma_frequency_eV": 0.94, "highest_plasma_frequency_eV": 1.29, "resistivity_times_mean_free_path_along_best_axis_1e-16_ohm_m2": 60.4, "resistivity_times_mean_free_path_along_worst_axis_1e-16_ohm_m2": 113}, "ground_state": {"method": "r²SCAN", "program": "dft", "energy_above_hull_meV_per_atom": 127, "magnetic_order": "antiferromagnetic"}, "notes_on_the_results": {"notes": ["The plasma frequency is 1.29 eV along c, 1.24 along a and 0.94 along b, with a root mean square of 1.17.", "The resistivity times λ is 60.4 × 10⁻¹⁶ Ω m² along c, 73.6 along a and 113 along b, with a harmonic mean of 76.9.", "In this method it has few carriers, whose number rests on a slight overlap of the bands, so these figures are only rough.", "The remaining notes are on the crystal's structure and ground state.", "The ground state's bands, in r²SCAN, touch or overlap only slightly, and that functional can close a real gap."]}, "run_times": {"this_property": ["r²SCAN single point with band energies, 5 runs (12 atoms, 672 k-points, spin-polarised): from 26 s (bands at 108 k-points) to 54 s (bands at 686 k-points) on 16 vCPUs (AMD EPYC), summing to 3.5 min.", "BoltzTraP2, band interpolation and Boltzmann transport, 3 runs (12 atoms): from 4 s (10 bands, 108 irreducible k-points) to 6 s (12 bands, 686 irreducible k-points) on 4 vCPUs (AMD EPYC), summing to 15 s.", "Together these used 56 vCPU-minutes."]}}